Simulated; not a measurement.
{"formula": "Fe15Ge", "space_group": "Cmmm", "property": "surface energy and work function", "of": {"face": "(1 1 0)", "terminations": ["Fe3Ge, with 4 Fe at 1.18 Å beneath it as cut", "4 Fe, with 4 Fe at 1.17 Å and 4 Fe at 2.33 Å beneath it as cut"]}, "method": {"name": "r²SCAN on a slab", "program": "dft", "known_error": "In our r²SCAN tests on four faces of Fe and Ni, work functions were 0.25 to 1.0 eV too low, and Fe's mean surface energy matched measurement; other magnets' are untested."}, "notes": ["The slab was started in the crystal's magnetic order, and no other was tried at the face.", "The surface stress is rough: in our test on one face of a metal, it went from 0.8 to 1.9 N/m with the mesh and the thickness.", "The moments are sizes, for each element's outermost atoms, however deep those lie. Each is within a sphere whose radius is about 0.4 of its atom's shortest bond, so a change in that bond at the face changes the value by that alone.", "The cut breaks 59.7 Fe–Fe (2.48 to 2.88 Å) and 14.9 Fe–Ge (2.49 to 2.88 Å) bonds per nm², for the two new faces together.", "The slab's two sides differ, so its energy and stress are their means, and any pair of numbers is in the order of the terminations.", "The slab is bare and stoichiometric. A learned potential (PET-OMat) chose its cut and starting positions, from which r²SCAN relaxed it, with its middle held. A reconstruction may have been missed, and no other thickness was tried.", "The remaining notes are on the crystal's structure and ground state.", "r²SCAN can give a metal moments that are too large, or that the real one lacks, and can choose the wrong order."], "values": {"mean_surface_energy_J_per_m2": 2.4, "work_function_eV": [4.24, 4.05], "mean_tensile_surface_stress_averaged_over_directions_N_per_m": 2.2, "outer_atoms_move_out_from_slab_middle_A": [{"Fe": -0.09, "Ge": 0.03}, {"Fe": -0.06}], "moment_within_spheres_of_topmost_atoms_μB": [{"Fe": 2.97}, {"Fe": 3.05}], "their_moment_within_spheres_in_the_crystal_μB": [{"Fe": 2.75}, {"Fe": 2.75}]}, "structure": {"cell": {"a": 5.768, "b": 8.107, "c": 8.082}, "sites": [["Fe", "2a", 0, 0, 0], ["Fe", "2b", 0.5, 0, 0], ["Fe", "2c", 0.5, 0, 0.5], ["Fe", "4e", 0.25, 0.25, 0], ["Fe", "4f", 0.25, 0.25, 0.5], ["Fe", "8n", 0, 0.2485, 0.2506], ["Fe", "8o", 0.2551, 0, 0.2469], ["Ge", "2d", 0, 0, 0.5]], "relaxed_in": "r²SCAN", "starting_structure": "a guess, made by putting other elements into another crystal's structure, and relaxing or resizing it with learned potentials", "slab": {"atoms": 48, "thickness_A": 14.1, "surface_cell": {"a": 4.97, "b": 8.08, "gamma": 90.0}}}, "ground_state": {"method": "r²SCAN", "program": "dft", "energy_above_hull_meV_per_atom": 0, "magnetic_order": "ferromagnetic"}, "run_times": {"this_property": ["The learned potential PET-OMat, first guess at the structure, which DFT may not use (16 atoms): 9 s on 4 vCPUs (AMD EPYC).", "The learned potential PET-OMat, screening and relaxations of candidate slabs, 3 runs (at most 96 atoms): from 49 s (1 face) to 1.9 min (12 faces) on 16 vCPUs (AMD EPYC), summing to 3.6 min.", "r²SCAN relaxation in a fixed cell, 3 runs (spin-polarised, cell with vacuum): from 2.8 min (32 atoms, 64 k-points, 5 steps) to 7.8 min (48 atoms, 40 k-points, 5 steps) on 16 vCPUs, summing to 14 min.", "r²SCAN single point, 6 runs (spin-polarised): from 37 s (16 atoms, 1,089 k-points) to 5.6 min (48 atoms, 77 k-points, cell with vacuum) on 16 vCPUs, summing to 16 min.", "Together these used 8.8 vCPU-hours.", "These runs were for 3 cuts of its faces together."]}}